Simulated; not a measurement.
{"formula": "SrAlSiH", "space_group": "P3m1", "property": "spontaneous polarisation and its reversal", "method": {"name": "r²SCAN, with a search for a non-polar structure from which the Berry phase could be followed, at 0 K", "program": "The DFT code, with our own scripts for that search", "known_error": "In our tests on eight crystals a second program repeated the reference's energy within about 4 meV per atom, but those references all had sound paths to their crystals, and lay less than 200 meV per atom above them."}, "notes": ["The reference was relaxed with its symmetry held, and is given with its own axes, origin and order of sites."], "caution": "Some of these results are doubtful; see the notes after them.", "structure": {"cell": {"a": 4.217, "c": 4.973}, "sites": [["Sr", "1a", 0, 0, 0], ["Al", "1b", "1/3", "2/3", 0.459], ["Si", "1c", "2/3", "1/3", 0.5534], ["H", "1b", "1/3", "2/3", 0.1099]], "relaxed_in": "r²SCAN", "starting_structure": "a calculated one from the Materials Project"}, "values": {"spontaneous_polarisation_μC_per_cm2": null, "switching_barrier_upper_bound_meV_per_atom": null, "polar_well_depth_upper_bound_meV_per_atom": null, "ideal_switching_field_upper_bound_MV_per_cm": null, "reference_energy_above_the_crystal_meV_per_atom": 70.8, "reference_structure": {"space_group": "P-6m2", "cell": {"a": 4.258, "c": 4.66}, "sites": [["Sr", "1a", 0, 0, 0], ["Al", "1d", "1/3", "2/3", 0.5], ["Si", "1f", "2/3", "1/3", 0.5], ["H", "1c", "1/3", "2/3", 0]]}}, "ground_state": {"method": "r²SCAN", "program": "dft", "energy_above_hull_meV_per_atom": 0, "magnetic_order": "none"}, "notes_on_the_results": {"notes": ["No polarisation or barrier is given. The reference is a non-polar structure halfway to the reversed crystal, but it has no gap, or one under 0.15 eV, in r²SCAN (whose gaps are usually too narrow). Each atom is taken straight to a nearby place of its kind in the reversed copy, so routes on which a group turns far, and most on which layers slide, aren't tried.", "With no path to it, a reference this high says little of how firmly the crystal is polar, and no depth is given for the polar well.", "The search went on to far references, which take a large shear, or a shift of over 1.2 Å for some atom or 0.56 Å as a root mean square, but any that DFT was given couldn't be relaxed, or changed too far as it relaxed.", "The remaining notes are on the crystal's structure and ground state.", "At its size, the gap in r²SCAN is typically 20 to 40% too narrow, by our tests, and can be under half the real one."]}, "run_times": {"this_property": ["r²SCAN relaxation, 3 runs (4 atoms): from 8 s (294 k-points, 6 steps) to 25 s (240 k-points, 20 steps) on 4 vCPUs (AMD EPYC), summing to 41 s.", "r²SCAN relaxation, 3 runs (4 atoms): from 7 s (480 k-points, 6 steps) to 17 s (2,520 k-points, 5 steps) on 16 vCPUs (AMD EPYC), summing to 36 s.", "Together these used 12 vCPU-minutes."]}}